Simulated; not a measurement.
{"formula": "Ag2PdO2", "space_group": "Immm", "property": "a calculation that gave no result", "of": "the gap in a hybrid that is tuned to an exact condition in this crystal", "method": {"name": "an optimally tuned hybrid, starting from the crystal as relaxed in r²SCAN", "program": "Our DFT code; Quantum ESPRESSO 7.5 and the patched development version 8.0dev_s227 for the tuning; Wannier90 4.0.3", "in_general": "It is a PBE-based variant of Wing et al.'s hybrid (arXiv:2012.03278). Exact exchange has a share 1/ε∞ at long range. At short range it is tuned until removing an electron from a valence Wannier function costs its level's depth. Elements beyond Ni bring spin–orbit coupling. On 16 simple solids' measured cells, ours missed measured gaps by 0.13 eV on average, 0.4 at worst, allowing for omitted zero-point motion. Quantum ESPRESSO gives the energies, Wannier90 the function, pydefect the images' term and our DFT code the bands. Our own scripts find the share and the function's level and spread, and take spin–orbit coupling and off-mesh edges from a simpler hybrid."}, "notes": ["Its times may leave out other runs that it had begun."], "structure": {"cell": {"a": 3.01, "b": 4.554, "c": 9.938}, "sites": [["Ag", "4i", 0, 0, 0.3576], ["Pd", "2a", 0, 0, 0], ["O", "4j", 0.5, 0, 0.1392]], "relaxed_in": "r²SCAN", "starting_structure": "a measured one from the Crystallography Open Database"}, "notes_on_the_results": {"notes": ["The electrons did not reach self-consistency in the tuning's supercell."]}, "run_times": {"this_calculation": ["Quantum ESPRESSO and Wannier90, range-separated hybrid ΔSCF removal energy of a Wannier function, from a neutral and a charged supercell, with its SCF unconverged (reduced cutoffs): 17 min on 16 vCPUs (Intel Xeon).", "Quantum ESPRESSO, PBEsol ground state, unfinished (5 atoms): 72 s on 16 vCPUs (Intel Xeon)."]}}